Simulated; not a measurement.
{"formula": "NaPtIn5", "space_group": "P4/mmm", "property": "electric field gradients and quadrupole couplings", "method": {"name": "r²SCAN", "program": "dft", "known_error": "In our tests on 74 crystals, 83 quadrupole couplings of various elements lay typically 10% from the measured ones, and within 25% four times in five, though small ones can be far off."}, "notes": ["Spin–orbit coupling is left out, which can move the gradients at and beside Pt and In. In our tests it moved some heavy elements' by next to nothing, and Bi's in Bi₂Se₃ by over half."], "caution": "Some of these results are doubtful; see the notes after them.", "structure": {"cell": {"a": 4.689, "c": 7.464}, "sites": [["Na", "1a", 0, 0, 0], ["Pt", "1b", 0, 0, 0.5], ["In", "1c", 0.5, 0.5, 0], ["In", "4i", 0, 0.5, 0.2941]], "relaxed_in": "r²SCAN", "starting_structure": "a calculated one from the Alexandria database"}, "values": {"sites": null}, "ground_state": {"method": "r²SCAN", "program": "dft", "energy_above_hull_meV_per_atom": 33, "magnetic_order": "none"}, "notes_on_the_results": {"notes": ["The gradients are for atoms at rest. Vzz is the tensor's principal value of largest size, in 10²¹ V/m², and η its asymmetry. A site's number counts its element's sites in the structure's order. None is given as a value, since a gradient at Pt didn't settle.", "The gradient at Pt didn't settle, since its Vzz of about +1.88 changes by 0.49 on a coarser mesh of k-points.", "Vzz at other sites: Na +0.29, In1 −0.91, In2 +13.7.", "At another element's site that isn't called unsure, a coarser mesh of k-points may change the gradient by up to a quarter, or by 0.04 × 10²¹ V/m² where it is small."]}, "run_times": {"this_property": ["r²SCAN single point with electric field gradients (7 atoms, 2,366 k-points, 800 eV cutoff): 44 s on 16 vCPUs (Intel Xeon).", "r²SCAN single point with electric field gradients (7 atoms, 1,210 k-points, 800 eV cutoff): 79 s on 4 vCPUs (Intel Xeon).", "Together these used 17 vCPU-minutes."]}}